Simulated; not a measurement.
{"material": "TaSi₂ on CdSe(000-1)", "family": "semiconductors under one contact", "design": {"semiconductor": "CdSe", "face": "(000-1)", "contact": "TaSi2"}, "name": "TaSi₂ on CdSe(000-1)", "semiconductor": "CdSe", "semiconductor_face": "(000-1)", "contact": "TaSi2", "contact_structure": "CrSi₂ type", "contact_space_group": "P6_222", "spin": "none, so any magnetic order is left out", "terminating_element": null, "segregated_element": null, "method": "Periodic cells of alternating semiconductor and contact, each with two interfaces and its own orientation of the contact, which takes the strain. The learned potential PET-MAD chose each cell's endings and arrangement. Our DFT code then relaxed all but the semiconductor's middle in r²SCAN (PAW, 480 eV). A barrier joins r²SCAN's Fermi level to the bulk's HSE06 band edges through the electrostatic potential in that middle, with spin–orbit coupling in the valence edge. It is the named face's, and the interface energy is the mean of that face's and the opposite one's. The interface energy is against the bulk semiconductor and the strained contact, whose strain energy is the learned potential's, at the chemical potentials given, which are in the middle of any range that is left free, and against the pure element for any added atoms. That with no reservoir has each cell at the potentials that favour it least, of those that the two crystals allow. A relaxation has settled once its forces are under 0.12 eV/Å and the next step promises under 0.03 eV, or once they are under 0.35 eV/Å and two steps have gained under 0.03 eV.", "check_against_measurements": {"summary": "The calculated electron barriers were compared with 84 published values, for cleanly laid metals and a few silicides on 16 semiconductors, and their difference between two semiconductors under one contact was 0.42 eV off (root mean square), or 0.38 eV without two partly finished cases. Diamond, SiC, GaN and ZnO were then set aside, as their barriers had been 0.6 to 1.2 eV off in separate checks of changing the contact, and on the other eleven it was 0.30 eV off, against 0.58 eV for predicting none, with barriers that were 0.16 eV too low on average, and nearly 0.4 eV on ZnS, ZnTe and CdTe. The difference between two contacts on one III–V crystal was worse than predicting none, and so was that between two nitrides or other such compounds on Si or Ge. On Ge, counting a later comparison, six of the seven contacts that were calculated under 0.35 eV measure 0.49 to 0.60. The ordered alloys, InAs, GaSb, AlSb, AlP, BP, BAs, BeTe, CdSe, the polar faces of CdS, compound contacts on any of these but Si and Ge, hole barriers, interface energies and the effect of changing the face are unchecked.", "properties": {"electron barrier": {"bar": "missed, with an error in a change of 0.42 eV, against a bar of 0.40 and 1.50 for predicting no change, once two partly finished cases are counted", "least_change_taken_as_resolved": "0.45 eV"}}, "failed": {"a barrier's change between two contacts on one III–V crystal": "an error in a change of 0.22 eV, against a bar of 0.40 and 0.17 for predicting no change", "a barrier's change between two nitrides or other such compounds on Si or Ge": "an error in a change of 0.36 eV, against a bar of 0.40 and 0.26 for predicting no change"}}, "notes": ["with one cell, the barrier is that of the arrangement found, and another search could give a different one", "on this polar face the barrier is rough, as the potential's slope in the semiconductor's middle is followed in a straight line to the face", "every interface is clean and at 0 K; the search lets the outer 3 to 4 Å of each crystal mix, which for a reactive metal can take up most or all of the contact, as that may be only 11 Å thick", "the search is short and can miss the lowest arrangement, and the barriers have no image lowering or band bending", "the k-mesh is shifted to leave out the zone's centre, so states at a band's very edge aren't sampled; a negative barrier means that the Fermi level lies in the band, and its size is rough", "VASP supplied the band edges' small steps from the k-mesh to the true extrema, and the spin–orbit shift", "the search could add or remove outer atoms, so the element that meets the contact needn't be the one that usually ends this face"], "caution": "Some of these results are doubtful; see the notes after them.", "electron_barrier_eV": -0.11, "hole_barrier_eV": 1.53, "hse06_band_gap_eV": 1.41, "interface_energy_J_per_m2": 1.57, "interface_energy_with_no_reservoir_J_per_m2": 2.11, "values_are": "means over the cells", "cells_without_a_result": 0, "barrier_standard_error_eV": 0.14, "barrier_standard_error_is": "from the 0.14 eV by which such a contact's cells usually scatter", "chemical_potentials_against_the_elements_eV": {"Cd": -0.76, "Se": -0.76, "Ta": -0.69, "Si": -0.35}, "cells": [{"contact_face": "(0001)", "contact_strains_percent": [5.0, 5.0], "area_angstrom2": 65.4, "formula": "Cd28Se32Si42Ta23", "electron_barrier_eV": -0.11, "hole_barrier_eV": 1.53, "interface_energy_J_per_m2": 1.57, "rough_electron_barrier_at_the_opposite_face_eV": -0.31, "depth_of_the_deepest_atom_whose_bonding_differs_from_the_bulks_angstrom": 3.5, "k_mesh": [4, 4, 1], "largest_force_eV_per_angstrom": 0.082, "relaxation_settled": true, "thickest_mixed_layer_angstrom": 0.0, "contact_atoms": 65, "contact_atoms_over_3.6_angstrom_from_the_semiconductors": 46, "structure_from_the_learned_potential": {"lattice_angstrom": [[8.692, 0.0, 0.0], [4.346, 7.528, 0.0], [-4.129, -0.815, 41.937]], "species": ["Ta", "Si", "Si", "Si", "Si", "Si", "Si", "Ta", "Ta", "Si", "Si", "Ta", "Ta", "Ta", "Si", "Si", "Si", "Si", "Ta", "Ta", "Se", "Se", "Se", "Se", "Cd", "Cd", "Cd", "Cd", "Se", "Se", "Se", "Se", "Cd", "Cd", "Cd", "Cd", "Se", "Se", "Se", "Se", "Cd", "Cd", "Cd", "Cd", "Se", "Se", "Se", "Se", "Cd", "Cd", "Cd", "Cd", "Se", "Se", "Se", "Se", "Cd", "Cd", "Cd", "Cd", "Se", "Se", "Se", "Se", "Cd", "Cd", "Cd", "Cd", "Se", "Se", "Se", "Se", "Cd", "Cd", "Cd", "Cd", "Se", "Se", "Se", "Se", "Si", "Si", "Si", "Si", "Si", "Ta", "Si", "Ta", "Ta", "Ta", "Ta", "Ta", "Si", "Si", "Si", "Si", "Si", "Si", "Si", "Si", "Si", "Ta", "Ta", "Ta", "Si", "Si", "Si", "Ta", "Ta", "Ta", "Si", "Si", "Si", "Si", "Si", "Si", "Si", "Si", "Si", "Ta", "Ta", "Ta", "Si", "Si", "Si"], "cartesian_positions_angstrom": [[5.633, 0.844, -15.976], [7.12, 3.422, -15.968], [8.555, 5.785, -15.966], [8.523, 0.816, -15.967], [11.531, 5.923, -15.943], [4.145, 3.291, -15.916], [2.814, 0.892, -15.896], [5.707, 5.871, -15.897], [9.975, 3.348, -15.881], [7.179, 0.859, -13.889], [4.223, 5.911, -13.821], [5.64, 3.304, -13.846], [10.072, 5.89, -13.857], [1.283, 0.855, -13.835], [2.762, 3.451, -13.747], [4.252, 0.724, -13.758], [7.327, 5.765, -13.71], [8.356, 3.34, -13.722], [3.139, 1.922, -11.784], [3.692, 4.698, -11.68], [9.179, 2.191, -11.656], [6.437, 6.845, -11.712], [10.345, 6.166, -11.334], [5.545, 2.914, -11.29], [10.612, 3.729, -9.475], [8.781, 7.588, -9.564], [8.716, 0.227, -9.524], [6.448, 3.799, -8.829], [6.55, 1.214, -8.348], [8.628, 5.091, -8.398], [2.276, 1.285, -8.478], [4.179, 5.179, -8.722], [6.519, 1.255, -5.757], [8.692, 5.018, -5.757], [2.173, 1.255, -5.757], [4.346, 5.018, -5.757], [0.0, 0.0, -4.877], [2.173, 3.764, -4.877], [4.346, 0.0, -4.877], [6.519, 3.764, -4.877], [0.0, 0.0, -2.212], [2.173, 3.764, -2.212], [4.346, 0.0, -2.212], [6.519, 3.764, -2.212], [6.519, 1.255, -1.332], [8.692, 5.018, -1.332], [2.173, 1.255, -1.332], [4.346, 5.018, -1.332], [6.519, 1.255, 1.332], [8.692, 5.018, 1.332], [2.173, 1.255, 1.332], [4.346, 5.018, 1.332], [0.0, 0.0, 2.212], [2.173, 3.764, 2.212], [4.346, 0.0, 2.212], [6.519, 3.764, 2.212], [0.0, 0.0, 4.877], [2.173, 3.764, 4.877], [4.346, 0.0, 4.877], [6.519, 3.764, 4.877], [6.519, 1.255, 5.757], [8.692, 5.018, 5.757], [2.173, 1.255, 5.757], [4.346, 5.018, 5.757], [6.466, 1.221, 8.401], [8.669, 4.98, 8.407], [2.143, 1.353, 8.394], [4.447, 4.996, 8.4], [8.698, 0.012, 9.228], [8.591, 7.512, 9.25], [2.226, 3.856, 9.312], [6.551, 3.676, 9.395], [8.308, 7.388, 11.867], [0.108, 0.124, 11.846], [2.501, 4.128, 11.948], [6.581, 3.245, 12.075], [8.688, 4.851, 12.722], [6.328, 0.664, 12.745], [4.845, 5.168, 12.802], [2.11, 1.62, 12.825], [8.883, 5.285, 15.089], [7.275, 2.527, 15.303], [11.519, 4.925, 15.343], [7.231, 7.371, 15.345], [4.519, 2.632, 15.357], [5.735, 5.073, 15.356], [0.121, 0.145, 15.387], [5.931, 0.114, 15.369], [1.625, 2.422, 15.364], [8.087, 3.853, 17.364], [3.677, 1.273, 17.426], [3.672, 6.292, 17.44], [2.27, 3.804, 17.454], [9.442, 6.325, 17.452], [6.666, 1.348, 17.448], [5.08, 3.797, 17.463], [6.661, 6.267, 17.466], [0.752, 1.291, 17.465], [4.382, 5.015, 19.588], [4.402, -0.009, 19.57], [8.724, 2.521, 19.562], [1.526, 0.03, 19.588], [5.884, 2.561, 19.593], [10.221, 5.057, 19.598], [7.379, 5.084, 19.576], [7.359, 0.101, 19.581], [3.024, 2.591, 19.58], [5.879, 5.05, 21.715], [5.874, 0.043, 21.722], [1.531, 2.546, 21.714], [7.364, 2.484, 21.733], [3.019, 5.003, 21.732], [3.016, -0.022, 21.714], [8.739, 0.093, 21.724], [4.398, 2.606, 21.722], [8.744, 5.113, 21.731], [5.117, 3.781, 23.872], [9.456, 6.297, 23.871], [9.429, 1.304, 23.851], [8.061, 3.794, 23.868], [3.703, 6.315, 23.874], [3.698, 1.291, 23.846], [6.669, 6.306, 23.85], [6.657, 1.298, 23.888], [2.305, 3.805, 23.869]]}, "structure_relaxed_in_r2scan": {"lattice_angstrom": [[8.692, 0.0, 0.0], [4.346, 7.528, 0.0], [-4.111, -0.784, 41.938]], "species": ["Ta", "Si", "Si", "Si", "Si", "Si", "Si", "Ta", "Ta", "Si", "Si", "Ta", "Ta", "Ta", "Si", "Si", "Si", "Si", "Ta", "Ta", "Se", "Se", "Se", "Se", "Cd", "Cd", "Cd", "Cd", "Se", "Se", "Se", "Se", "Cd", "Cd", "Cd", "Cd", "Se", "Se", "Se", "Se", "Cd", "Cd", "Cd", "Cd", "Se", "Se", "Se", "Se", "Cd", "Cd", "Cd", "Cd", "Se", "Se", "Se", "Se", "Cd", "Cd", "Cd", "Cd", "Se", "Se", "Se", "Se", "Cd", "Cd", "Cd", "Cd", "Se", "Se", "Se", "Se", "Cd", "Cd", "Cd", "Cd", "Se", "Se", "Se", "Se", "Si", "Si", "Si", "Si", "Si", "Ta", "Si", "Ta", "Ta", "Ta", "Ta", "Ta", "Si", "Si", "Si", "Si", "Si", "Si", "Si", "Si", "Si", "Ta", "Ta", "Ta", "Si", "Si", "Si", "Ta", "Ta", "Ta", "Si", "Si", "Si", "Si", "Si", "Si", "Si", "Si", "Si", "Ta", "Ta", "Ta", "Si", "Si", "Si"], "cartesian_positions_angstrom": [[5.634, 0.821, -15.93], [7.108, 3.42, -15.952], [8.558, 5.73, -15.946], [8.511, 0.752, -15.934], [11.512, 5.923, -15.933], [4.152, 3.234, -15.903], [2.811, 0.907, -15.874], [5.7, 5.83, -15.901], [9.973, 3.341, -15.876], [7.184, 0.885, -13.858], [4.202, 5.907, -13.847], [5.63, 3.285, -13.823], [10.063, 5.857, -13.837], [1.274, 0.826, -13.807], [2.784, 3.409, -13.772], [4.147, 0.646, -13.718], [7.311, 5.765, -13.727], [8.337, 3.302, -13.712], [3.088, 1.89, -11.722], [3.739, 4.664, -11.744], [9.146, 2.209, -11.632], [6.348, 6.753, -11.671], [10.524, 6.242, -11.326], [5.511, 2.862, -11.255], [10.55, 3.878, -9.518], [8.806, 7.63, -9.654], [8.81, 0.131, -9.388], [6.446, 3.748, -8.83], [6.594, 1.173, -8.33], [8.56, 5.172, -8.381], [2.297, 1.4, -8.519], [4.198, 5.122, -8.528], [6.519, 1.255, -5.757], [8.692, 5.018, -5.757], [2.173, 1.255, -5.757], [4.346, 5.018, -5.757], [0.0, 0.0, -4.877], [2.173, 3.764, -4.877], [4.346, 0.0, -4.877], [6.519, 3.764, -4.877], [0.0, 0.0, -2.212], [2.173, 3.764, -2.212], [4.346, 0.0, -2.212], [6.519, 3.764, -2.212], [6.519, 1.255, -1.332], [8.692, 5.018, -1.332], [2.173, 1.255, -1.332], [4.346, 5.018, -1.332], [6.519, 1.255, 1.332], [8.692, 5.018, 1.332], [2.173, 1.255, 1.332], [4.346, 5.018, 1.332], [0.0, 0.0, 2.212], [2.173, 3.764, 2.212], [4.346, 0.0, 2.212], [6.519, 3.764, 2.212], [0.0, 0.0, 4.877], [2.173, 3.764, 4.877], [4.346, 0.0, 4.877], [6.519, 3.764, 4.877], [6.519, 1.255, 5.757], [8.692, 5.018, 5.757], [2.173, 1.255, 5.757], [4.346, 5.018, 5.757], [6.473, 1.239, 8.422], [8.637, 4.955, 8.423], [2.134, 1.368, 8.41], [4.45, 4.998, 8.419], [8.7, 0.016, 9.233], [8.596, 7.507, 9.192], [2.216, 3.868, 9.302], [6.532, 3.683, 9.438], [8.322, 7.405, 11.807], [0.091, 0.102, 11.87], [2.422, 4.101, 11.966], [6.571, 3.294, 12.198], [8.66, 4.907, 12.706], [6.312, 0.698, 12.742], [4.723, 5.156, 12.824], [2.127, 1.582, 12.761], [8.849, 5.4, 15.104], [7.148, 2.623, 15.28], [11.482, 4.83, 15.324], [7.064, 7.326, 15.323], [4.583, 2.594, 15.373], [5.785, 5.027, 15.353], [0.165, 0.167, 15.393], [5.967, 0.161, 15.38], [1.719, 2.354, 15.367], [8.149, 3.848, 17.362], [3.628, 1.266, 17.405], [3.649, 6.272, 17.396], [2.32, 3.763, 17.46], [9.422, 6.374, 17.436], [6.747, 1.354, 17.437], [5.028, 3.813, 17.459], [6.723, 6.227, 17.47], [0.731, 1.307, 17.468], [4.379, 5.007, 19.581], [4.404, -0.012, 19.57], [8.727, 2.503, 19.58], [1.551, 0.032, 19.595], [5.891, 2.568, 19.597], [10.228, 5.065, 19.593], [7.397, 5.083, 19.581], [7.377, 0.12, 19.568], [3.046, 2.602, 19.588], [5.889, 5.049, 21.726], [5.889, 0.036, 21.726], [1.536, 2.548, 21.725], [7.38, 2.458, 21.736], [3.037, 4.976, 21.73], [3.047, -0.058, 21.723], [8.734, 0.119, 21.724], [4.393, 2.633, 21.73], [8.741, 5.141, 21.733], [5.088, 3.785, 23.883], [9.443, 6.304, 23.89], [9.4, 1.287, 23.874], [8.067, 3.794, 23.869], [3.696, 6.316, 23.878], [3.723, 1.289, 23.857], [6.716, 6.312, 23.877], [6.678, 1.291, 23.901], [2.356, 3.798, 23.868]]}}], "notes_on_the_results": {"notes": ["in cell 1 the two interfaces together are rich in the semiconductor's anions, as the search could choose among a face's endings and add atoms; a real contact with fewer to draw on could have another barrier", "at electron barriers under 0.16 eV the Fermi level is inside r²SCAN's own conduction band, whose electrons may hold the barrier up", "the search could add or remove atoms at the chemical potentials given, as if from a reservoir, and the interface energy includes what that gained; had the two crystals been their only source, with pure elements left over, the same cells would give 2.11 J/m², or less if those elements reacted in turn", "the calculated gap is 0.2 to 0.4 eV narrower than the measured one"]}, "run_times": ["structure search with the learned potential PET-MAD (125 atoms): 686 s on 16 vCPUs (AMD EPYC).", "r²SCAN relaxation in our DFT code (125 atoms): 168 s on 16 vCPUs (AMD EPYC).", "r²SCAN single point in our DFT code (125 atoms): 865 s on 16 vCPUs (AMD EPYC)."]}